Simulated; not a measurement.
{"material": "amorphous In₀.₆Ga₀.₄O₁.₅ on GaN", "family": "amorphous insulators on GaN and silicon carbide", "design": {"channel": "GaN", "host": "In", "guest": "Ga", "share": 0.4, "nitrogen": 0}, "what": "one periodic stack of amorphous In₀.₆Ga₀.₄O₁.₅ and GaN(0001), with two interfaces", "formula": "Ga140In30H18N120O84", "method": "Quenched from the melt with the learned potential PET-MAD, and partly relaxed in r²SCAN with the channel's inner planes held. The barriers use this stack's line-up, HSE06 edges for the channel, and dielectric-dependent PBE0 edges for the vibrating glass. The channel is two mirrored halves, whose backs are capped with hydrogen and face each other across a gap.", "check_against_measurements": {"summary": "Barriers for holes were compared with 18 photoemission values from three groups, mostly of simple oxides on GaN. A change of insulator within one group's values was 0.63 eV off, against 1.03 eV for predicting no change, but among the metal oxides alone it was hardly better than predicting no change. Barriers for electrons failed the same check (1.6 eV off, no better than no change), and oxynitrides, the interface's own dipole and the other properties are unchecked.", "properties": {"barrier for holes": {"bar": "missed, with an error in a change of 0.63 eV, where 0.5 was allowed and predicting no change gives 1.03", "least_change_taken_as_resolved": "0.65 eV"}}, "failed": {"barrier for electrons": "an error in a change of 1.63 eV, against a bar of 0.50 and 1.60 for predicting no change"}}, "known_limit": "Against 12 measured cases on GaN and SiC, ten of this method's conduction edges were within about 0.8 eV, as often high as low. MgO's was about 3 eV too low, and that of an oxide of Al and Ti 1.5 eV too high. So a change in the barrier for electrons between insulators was no better than predicting none.", "caveats": ["By our own rule, a cell is partly crystallised if its cations' strongest Bragg peak is over half a perfect crystal's. Glassy ones have 0.15 to 0.4 of it, and some lie between.", "The hybrid's gaps of these glasses can miss those of real films by about 2 eV either way. Silica's is 9.9 eV against a measured 8.9 (Afanas'ev and Stesmans, 2000), and MgO's barriers on GaN are 2.3 eV for holes and 0.1 for electrons, against a measured 1.2 and 2.8 (Supardan and colleagues, 2019)."], "quench_ps": 13.8, "partly_crystallised": false, "strongest_bragg_peak_of_the_cations": 0.21, "barriers_ev": {"electrons": -1.26, "holes": 1.274}, "r2scan_gap_at_one_k_point_ev": 1.684, "largest_force_left_ev_angstrom": 0.094, "structure_from_learned_potential": {"lattice_angstrom": [[9.567, 5.524, 0.0], [-9.567, 5.524, 0.0], [0.0, 0.0, 46.992]], "sites_fractional": [["Ga", 0.0079, 0.5013, 0.5953], ["Ga", 0.1728, 0.8362, 0.5972], ["Ga", 0.0045, 0.0013, 0.5965], ["Ga", 0.1699, 0.3321, 0.5963], ["Ga", 0.3402, 0.6684, 0.5965], ["Ga", 0.3386, 0.1669, 0.5981], ["Ga", 0.5046, 0.4982, 0.599], ["Ga", 0.6704, 0.8321, 0.5968], ["Ga", 0.5019, 0.9982, 0.5975], ["Ga", 0.6713, 0.3313, 0.5978], ["Ga", 0.8386, 0.6667, 0.5967], ["Ga", 0.8336, 0.1682, 0.5974], ["N", 0.1736, 0.6702, 0.583], ["N", 0.3377, 0.0021, 0.5832], ["N", 0.1721, 0.167, 0.5835], ["N", 0.3386, 0.4991, 0.5837], ["N", 0.505, 0.8335, 0.5831], ["N", 0.5049, 0.3331, 0.5841], ["N", 0.67, 0.6647, 0.5838], ["N", 0.8366, 0.001, 0.5837], ["N", 0.6669, 0.1651, 0.5831], ["N", 0.8378, 0.4989, 0.5836], ["N", 0.0039, 0.8341, 0.5833], ["N", 0.0031, 0.3318, 0.5829], ["Ga", 0.1679, 0.6677, 0.5417], ["Ga", 0.3341, 0.0006, 0.5421], ["Ga", 0.1678, 0.1667, 0.542], ["Ga", 0.3346, 0.4999, 0.5422], ["Ga", 0.5007, 0.8337, 0.5419], ["Ga", 0.5006, 0.3334, 0.5426], ["Ga", 0.6666, 0.666, 0.5422], ["Ga", 0.8336, 0.0002, 0.5422], ["Ga", 0.6664, 0.1664, 0.5421], ["Ga", 0.8333, 0.4995, 0.542], ["Ga", 0.0006, 0.8334, 0.542], ["Ga", 0.0001, 0.3326, 0.5417], ["N", 0.0, 0.5, 0.5282], ["N", 0.1667, 0.8333, 0.5282], ["N", 0.0, 0.0, 0.5282], ["N", 0.1667, 0.3333, 0.5282], ["N", 0.3333, 0.6667, 0.5282], ["N", 0.3333, 0.1667, 0.5282], ["N", 0.5, 0.5, 0.5282], ["N", 0.6667, 0.8333, 0.5282], ["N", 0.5, 0.0, 0.5282], ["N", 0.6667, 0.3333, 0.5282], ["N", 0.8333, 0.6667, 0.5282], ["N", 0.8333, 0.1667, 0.5282], ["Ga", 0.0, 0.5, 0.4865], ["Ga", 0.1667, 0.8333, 0.4865], ["Ga", 0.0, 0.0, 0.4865], ["Ga", 0.1667, 0.3333, 0.4865], ["Ga", 0.3333, 0.6667, 0.4865], ["Ga", 0.3333, 0.1667, 0.4865], ["Ga", 0.5, 0.5, 0.4865], ["Ga", 0.6667, 0.8333, 0.4865], ["Ga", 0.5, 0.0, 0.4865], ["Ga", 0.6667, 0.3333, 0.4865], ["Ga", 0.8333, 0.6667, 0.4865], ["Ga", 0.8333, 0.1667, 0.4865], ["N", 0.1667, 0.6667, 0.4729], ["N", 0.3333, 1.0, 0.4729], ["N", 0.1667, 0.1667, 0.4729], ["N", 0.3333, 0.5, 0.4729], ["N", 0.5, 0.8333, 0.4729], ["N", 0.5, 0.3333, 0.4729], ["N", 0.6667, 0.6667, 0.4729], ["N", 0.8333, 1.0, 0.4729], ["N", 0.6667, 0.1667, 0.4729], ["N", 0.8333, 0.5, 0.4729], ["N", 0.0, 0.8333, 0.4729], ["N", 1.0, 0.3333, 0.4729], ["Ga", 0.1667, 0.6667, 0.4313], ["Ga", 0.3333, 1.0, 0.4313], ["Ga", 0.1667, 0.1667, 0.4313], ["Ga", 0.3333, 0.5, 0.4313], ["Ga", 0.5, 0.8333, 0.4313], ["Ga", 0.5, 0.3333, 0.4313], ["Ga", 0.6667, 0.6667, 0.4313], ["Ga", 0.8333, 1.0, 0.4313], ["Ga", 0.6667, 0.1667, 0.4313], ["Ga", 0.8333, 0.5, 0.4313], ["Ga", 0.0, 0.8333, 0.4313], ["Ga", 1.0, 0.3333, 0.4313], ["N", 0.0, 0.5, 0.4176], ["N", 0.1667, 0.8333, 0.4176], ["N", 0.0, 0.0, 0.4176], ["N", 0.1667, 0.3333, 0.4176], ["N", 0.3333, 0.6667, 0.4176], ["N", 0.3333, 0.1667, 0.4176], ["N", 0.5, 0.5, 0.4176], ["N", 0.6667, 0.8333, 0.4176], ["N", 0.5, 0.0, 0.4176], ["N", 0.6667, 0.3333, 0.4176], ["N", 0.8333, 0.6667, 0.4176], ["N", 0.8333, 0.1667, 0.4176], ["Ga", 0.0, 0.5, 0.376], ["Ga", 0.1667, 0.8333, 0.376], ["Ga", 0.0, 0.0, 0.376], ["Ga", 0.1667, 0.3333, 0.376], ["Ga", 0.3333, 0.6667, 0.376], ["Ga", 0.3333, 0.1667, 0.376], ["Ga", 0.5, 0.5, 0.376], ["Ga", 0.6667, 0.8333, 0.376], ["Ga", 0.5, 0.0, 0.376], ["Ga", 0.6667, 0.3333, 0.376], ["Ga", 0.8333, 0.6667, 0.376], ["Ga", 0.8333, 0.1667, 0.376], ["N", 0.1667, 0.6667, 0.3624], ["N", 0.3333, 1.0, 0.3624], ["N", 0.1667, 0.1667, 0.3624], ["N", 0.3333, 0.5, 0.3624], ["N", 0.5, 0.8333, 0.3624], ["N", 0.5, 0.3333, 0.3624], ["N", 0.6667, 0.6667, 0.3624], ["N", 0.8333, 1.0, 0.3624], ["N", 0.6667, 0.1667, 0.3624], ["N", 0.8333, 0.5, 0.3624], ["N", 0.0, 0.8333, 0.3624], ["N", 1.0, 0.3333, 0.3624], ["H", 0.3333, 1.0, 0.3407], ["H", 0.1667, 0.1667, 0.3407], ["H", 0.3333, 0.5, 0.3407], ["H", 0.5, 0.8333, 0.3407], ["H", 0.6667, 0.6667, 0.3407], ["H", 0.6667, 0.1667, 0.3407], ["H", 0.8333, 0.5, 0.3407], ["H", 0.0, 0.8333, 0.3407], ["H", 1.0, 0.3333, 0.3407], ["Ga", 0.9983, 0.495, 0.9993], ["Ga", 0.16, 0.8204, 0.999], ["Ga", 0.9967, 0.9912, 0.9992], ["Ga", 0.1609, 0.3242, 0.0006], ["Ga", 0.3301, 0.6626, 0.0007], ["Ga", 0.3276, 0.157, 0.0002], ["Ga", 0.4961, 0.494, 0.0007], ["Ga", 0.665, 0.8257, 0.0015], ["Ga", 0.495, 0.9918, 0.0004], ["Ga", 0.6637, 0.3267, 0.9999], ["Ga", 0.8254, 0.6558, 0.9979], ["Ga", 0.8283, 0.158, 0.999], ["N", 0.1629, 0.6586, 0.0143], ["N", 0.3271, 0.9897, 0.0134], ["N", 0.1639, 0.1598, 0.0141], ["N", 0.3281, 0.4934, 0.0135], ["N", 0.4978, 0.8281, 0.0143], ["N", 0.4965, 0.3259, 0.0133], ["N", 0.6636, 0.6585, 0.0143], ["N", 0.8306, 0.9943, 0.0139], ["N", 0.6625, 0.1595, 0.013], ["N", 0.83, 0.4929, 0.0132], ["N", 0.9937, 0.8222, 0.0124], ["N", 0.9941, 0.3264, 0.0132], ["Ga", 0.1661, 0.6658, 0.0552], ["Ga", 0.3323, 0.9984, 0.0549], ["Ga", 0.1664, 0.1657, 0.0551], ["Ga", 0.3327, 0.4992, 0.0551], ["Ga", 0.4999, 0.8328, 0.0554], ["Ga", 0.4997, 0.3324, 0.0549], ["Ga", 0.667, 0.6656, 0.0553], ["Ga", 0.8335, 0.9997, 0.055], ["Ga", 0.6666, 0.1659, 0.0548], ["Ga", 0.8332, 0.4997, 0.0546], ["Ga", 0.999, 0.8316, 0.0542], ["Ga", 0.9991, 0.3327, 0.0548], ["N", 0.0, 0.5, 0.0689], ["N", 0.1667, 0.8333, 0.0689], ["N", 0.0, 0.0, 0.0689], ["N", 0.1667, 0.3333, 0.0689], ["N", 0.3333, 0.6667, 0.0689], ["N", 0.3333, 0.1667, 0.0689], ["N", 0.5, 0.5, 0.0689], ["N", 0.6667, 0.8333, 0.0689], ["N", 0.5, 0.0, 0.0689], ["N", 0.6667, 0.3333, 0.0689], ["N", 0.8333, 0.6667, 0.0689], ["N", 0.8333, 0.1667, 0.0689], ["Ga", 0.0, 0.5, 0.1105], ["Ga", 0.1667, 0.8333, 0.1105], ["Ga", 0.0, 0.0, 0.1105], ["Ga", 0.1667, 0.3333, 0.1105], ["Ga", 0.3333, 0.6667, 0.1105], ["Ga", 0.3333, 0.1667, 0.1105], ["Ga", 0.5, 0.5, 0.1105], ["Ga", 0.6667, 0.8333, 0.1105], ["Ga", 0.5, 0.0, 0.1105], ["Ga", 0.6667, 0.3333, 0.1105], ["Ga", 0.8333, 0.6667, 0.1105], ["Ga", 0.8333, 0.1667, 0.1105], ["N", 0.1667, 0.6667, 0.1242], ["N", 0.3333, 1.0, 0.1242], ["N", 0.1667, 0.1667, 0.1242], ["N", 0.3333, 0.5, 0.1242], ["N", 0.5, 0.8333, 0.1242], ["N", 0.5, 0.3333, 0.1242], ["N", 0.6667, 0.6667, 0.1242], ["N", 0.8333, 1.0, 0.1242], ["N", 0.6667, 0.1667, 0.1242], ["N", 0.8333, 0.5, 0.1242], ["N", 0.0, 0.8333, 0.1242], ["N", 1.0, 0.3333, 0.1242], ["Ga", 0.1667, 0.6667, 0.1658], ["Ga", 0.3333, 1.0, 0.1658], ["Ga", 0.1667, 0.1667, 0.1658], ["Ga", 0.3333, 0.5, 0.1658], ["Ga", 0.5, 0.8333, 0.1658], ["Ga", 0.5, 0.3333, 0.1658], ["Ga", 0.6667, 0.6667, 0.1658], ["Ga", 0.8333, 1.0, 0.1658], ["Ga", 0.6667, 0.1667, 0.1658], ["Ga", 0.8333, 0.5, 0.1658], ["Ga", 0.0, 0.8333, 0.1658], ["Ga", 1.0, 0.3333, 0.1658], ["N", 0.0, 0.5, 0.1794], ["N", 0.1667, 0.8333, 0.1794], ["N", 0.0, 0.0, 0.1794], ["N", 0.1667, 0.3333, 0.1794], ["N", 0.3333, 0.6667, 0.1794], ["N", 0.3333, 0.1667, 0.1794], ["N", 0.5, 0.5, 0.1794], ["N", 0.6667, 0.8333, 0.1794], ["N", 0.5, 0.0, 0.1794], ["N", 0.6667, 0.3333, 0.1794], ["N", 0.8333, 0.6667, 0.1794], ["N", 0.8333, 0.1667, 0.1794], ["Ga", 0.0, 0.5, 0.2211], ["Ga", 0.1667, 0.8333, 0.2211], ["Ga", 0.0, 0.0, 0.2211], ["Ga", 0.1667, 0.3333, 0.2211], ["Ga", 0.3333, 0.6667, 0.2211], ["Ga", 0.3333, 0.1667, 0.2211], ["Ga", 0.5, 0.5, 0.2211], ["Ga", 0.6667, 0.8333, 0.2211], ["Ga", 0.5, 0.0, 0.2211], ["Ga", 0.6667, 0.3333, 0.2211], ["Ga", 0.8333, 0.6667, 0.2211], ["Ga", 0.8333, 0.1667, 0.2211], ["N", 0.1667, 0.6667, 0.2347], ["N", 0.3333, 1.0, 0.2347], ["N", 0.1667, 0.1667, 0.2347], ["N", 0.3333, 0.5, 0.2347], ["N", 0.5, 0.8333, 0.2347], ["N", 0.5, 0.3333, 0.2347], ["N", 0.6667, 0.6667, 0.2347], ["N", 0.8333, 1.0, 0.2347], ["N", 0.6667, 0.1667, 0.2347], ["N", 0.8333, 0.5, 0.2347], ["N", 0.0, 0.8333, 0.2347], ["N", 1.0, 0.3333, 0.2347], ["H", 0.3333, 1.0, 0.2564], ["H", 0.1667, 0.1667, 0.2564], ["H", 0.3333, 0.5, 0.2564], ["H", 0.5, 0.8333, 0.2564], ["H", 0.6667, 0.6667, 0.2564], ["H", 0.6667, 0.1667, 0.2564], ["H", 0.8333, 0.5, 0.2564], ["H", 0.0, 0.8333, 0.2564], ["H", 1.0, 0.3333, 0.2564], ["O", 0.8586, 0.4216, 0.806], ["O", 0.859, 0.8477, 0.6808], ["O", 0.9422, 0.7991, 0.7342], ["O", 0.4481, 0.5628, 0.7918], ["O", 0.1712, 0.5308, 0.9128], ["O", 0.0438, 0.062, 0.7438], ["In", 0.7591, 0.2853, 0.7703], ["O", 0.9938, 0.5133, 0.9604], ["O", 0.46, 0.0063, 0.8493], ["O", 0.0127, 0.0137, 0.6361], ["Ga", 0.4305, 0.1211, 0.8732], ["O", 0.8242, 0.5098, 0.8579], ["O", 0.6652, 0.8089, 0.7764], ["O", 0.6879, 0.3301, 0.6374], ["Ga", 0.6201, 0.7603, 0.7328], ["In", 0.6802, 0.6656, 0.6618], ["In", 0.2506, 0.3994, 0.7783], ["O", 0.7558, 0.7811, 0.9088], ["In", 0.3486, 0.0029, 0.6645], ["O", 0.8523, 0.3298, 0.6864], ["O", 0.0335, 0.4159, 0.8589], ["O", 0.2394, 0.0474, 0.88], ["Ga", 0.9311, 0.9482, 0.7145], ["O", 0.3451, 0.1781, 0.6379], ["O", 0.1289, 0.7486, 0.8437], ["Ga", 0.0923, 0.0815, 0.8173], ["O", 0.4823, 0.648, 0.9199], ["Ga", 0.4714, 0.4423, 0.8798], ["O", 0.8299, 0.1481, 0.9592], ["O", 0.0049, 0.1412, 0.6895], ["O", 0.2623, 0.0936, 0.8171], ["O", 0.9993, 0.1352, 0.9075], ["Ga", 0.6484, 0.6518, 0.9398], ["O", 0.7687, 0.9348, 0.7287], ["O", 0.7933, 0.1352, 0.8008], ["O", 0.7182, 0.9031, 0.8554], ["O", 0.8033, 0.3263, 0.9129], ["In", 0.0011, 0.3091, 0.7121], ["O", 0.4843, 0.1385, 0.9121], ["O", 0.2158, 0.8156, 0.9061], ["O", 0.9991, 0.9997, 0.9612], ["Ga", 0.9913, 0.1451, 0.9464], ["In", 0.7985, 0.6363, 0.8881], ["O", 0.1853, 0.5115, 0.6889], ["O", 0.3521, 0.3214, 0.6923], ["In", 0.6672, 0.1315, 0.9312], ["O", 0.6182, 0.49, 0.9108], ["O", 0.7168, 0.5163, 0.6846], ["Ga", 0.1854, 0.5043, 0.6496], ["In", 0.8538, 0.0292, 0.7698], ["Ga", 0.4629, 0.741, 0.7793], ["O", 0.3332, 0.6692, 0.9613], ["O", 0.5322, 0.1706, 0.6818], ["O", 0.5246, 0.8286, 0.8171], ["O", 0.2922, 0.411, 0.8646], ["In", 0.9817, 0.3278, 0.8174], ["In", 0.4902, 0.3148, 0.9379], ["O", 0.8815, 0.2253, 0.7487], ["O", 0.4923, 0.9838, 0.6362], ["O", 0.7796, 0.611, 0.9595], ["O", 0.0337, 0.51, 0.6343], ["In", 0.6291, 0.7048, 0.8202], ["In", 0.6574, 0.0352, 0.8352], ["Ga", 0.0585, 0.8958, 0.7654], ["Ga", 0.8678, 0.3802, 0.8769], ["Ga", 0.1326, 0.8513, 0.8755], ["Ga", 0.1434, 0.6469, 0.7717], ["O", 0.4972, 0.304, 0.8603], ["O", 0.3444, 0.6568, 0.6358], ["Ga", 0.5025, 0.8103, 0.9443], ["O", 0.5273, 0.4952, 0.638], ["O", 0.673, 0.8269, 0.6363], ["O", 0.1832, 0.022, 0.6873], ["O", 0.9624, 0.9368, 0.7944], ["O", 0.175, 0.3419, 0.6362], ["Ga", 0.1148, 0.654, 0.9315], ["O", 0.4295, 0.7002, 0.7401], ["O", 0.0113, 0.6656, 0.6858], ["O", 0.4946, 0.9749, 0.9604], ["O", 0.0803, 0.5989, 0.7348], ["O", 0.1669, 0.8041, 0.9601], ["Ga", 0.695, 0.1771, 0.666], ["In", 0.1812, 0.2077, 0.8821], ["In", 0.1805, 0.1862, 0.6615], ["O", 0.1441, 0.3126, 0.9611], ["O", 0.1356, 0.4976, 0.7915], ["O", 0.5905, 0.5792, 0.7323], ["In", 0.8683, 0.4921, 0.6589], ["O", 0.6676, 0.3181, 0.9595], ["In", 0.5535, 0.7682, 0.8832], ["O", 0.1845, 0.8603, 0.6358], ["O", 0.7361, 0.4383, 0.7499], ["O", 0.5381, 0.6912, 0.6887], ["O", 0.5959, 0.6132, 0.8616], ["In", 0.9343, 0.6377, 0.8208], ["O", 0.328, 0.8238, 0.687], ["O", 0.6431, 0.7946, 0.963], ["O", 0.0392, 0.7294, 0.7834], ["O", 0.8543, 0.6684, 0.6362], ["O", 0.7078, 0.5662, 0.8088], ["O", 0.3548, 0.6913, 0.8634], ["In", 0.3798, 0.5171, 0.7116], ["In", 0.4964, 0.8263, 0.6633], ["In", 0.839, 0.0151, 0.6585], ["O", 0.5623, 0.2291, 0.7929], ["In", 0.3149, 0.9748, 0.9372], ["O", 0.4839, 0.4842, 0.9612], ["Ga", 0.1748, 0.6742, 0.7013], ["O", 0.7388, 0.2346, 0.8533], ["O", 0.2029, 0.3627, 0.7343], ["In", 0.8866, 0.9555, 0.8827], ["In", 0.024, 0.8393, 0.6606], ["O", 0.3397, 0.1456, 0.9612], ["O", 0.091, 0.2336, 0.7998], ["In", 0.5888, 0.4827, 0.7698], ["O", 0.9541, 0.8171, 0.8675], ["Ga", 0.3679, 0.1443, 0.7854], ["Ga", 0.8286, 0.4732, 0.9412], ["In", 0.2491, 0.1747, 0.7276], ["In", 0.5253, 0.3399, 0.6651], ["O", 0.8223, 0.1695, 0.636], ["Ga", 0.2128, 0.5216, 0.8749], ["O", 0.3423, 0.3335, 0.9116], ["O", 0.317, 0.7805, 0.7853], ["In", 0.3288, 0.8057, 0.8307], ["O", 0.3815, 0.3026, 0.7652], ["O", 0.6709, 0.0087, 0.6801], ["O", 0.9404, 0.6009, 0.9126], ["O", 0.2539, 0.0205, 0.7568], ["In", 0.6599, 0.3545, 0.8305], ["O", 0.5831, 0.9293, 0.9125], ["In", 0.2998, 0.4803, 0.9384], ["In", 0.8608, 0.5928, 0.7217], ["O", 0.0263, 0.1013, 0.8517]]}, "structure_after_r2scan": {"lattice_angstrom": [[9.567, 5.524, 0.0], [-9.567, 5.524, 0.0], [0.0, 0.0, 46.992]], "sites_fractional": [["Ga", 0.0051, 0.505, 0.5952], ["Ga", 0.1715, 0.8397, 0.5974], ["Ga", 0.0029, 0.0054, 0.5965], ["Ga", 0.1691, 0.3368, 0.5963], ["Ga", 0.339, 0.6722, 0.5962], ["Ga", 0.3373, 0.171, 0.5978], ["Ga", 0.5034, 0.5018, 0.5982], ["Ga", 0.6693, 0.8367, 0.5965], ["Ga", 0.5011, 0.0028, 0.5975], ["Ga", 0.6699, 0.3343, 0.5977], ["Ga", 0.8373, 0.6705, 0.5965], ["Ga", 0.8325, 0.1716, 0.5973], ["N", 0.1719, 0.6735, 0.583], ["N", 0.3364, 0.0056, 0.5834], ["N", 0.1709, 0.1712, 0.5837], ["N", 0.3376, 0.5031, 0.5836], ["N", 0.5038, 0.8378, 0.5832], ["N", 0.5039, 0.3361, 0.584], ["N", 0.6693, 0.6691, 0.5837], ["N", 0.8359, 0.0048, 0.5836], ["N", 0.6663, 0.1687, 0.5831], ["N", 0.8359, 0.5024, 0.5836], ["N", 0.0032, 0.8381, 0.5835], ["N", 0.0021, 0.3358, 0.5831], ["Ga", 0.1677, 0.6682, 0.5417], ["Ga", 0.334, 0.001, 0.5421], ["Ga", 0.1676, 0.1673, 0.5419], ["Ga", 0.3343, 0.5004, 0.542], ["Ga", 0.5006, 0.8343, 0.5418], ["Ga", 0.5006, 0.3336, 0.5423], ["Ga", 0.6667, 0.6667, 0.5421], ["Ga", 0.8336, 0.0008, 0.542], ["Ga", 0.6663, 0.1668, 0.5419], ["Ga", 0.8331, 0.4999, 0.5419], ["Ga", 0.0006, 0.834, 0.5419], ["Ga", 0.0, 0.3331, 0.5417], ["N", 0.0, 0.5, 0.5282], ["N", 0.1667, 0.8333, 0.5282], ["N", 0.0, 0.0, 0.5282], ["N", 0.1667, 0.3333, 0.5282], ["N", 0.3333, 0.6667, 0.5282], ["N", 0.3333, 0.1667, 0.5282], ["N", 0.5, 0.5, 0.5282], ["N", 0.6667, 0.8333, 0.5282], ["N", 0.5, 0.0, 0.5282], ["N", 0.6667, 0.3333, 0.5282], ["N", 0.8333, 0.6667, 0.5282], ["N", 0.8333, 0.1667, 0.5282], ["Ga", 0.0, 0.5, 0.4865], ["Ga", 0.1667, 0.8333, 0.4865], ["Ga", 0.0, 0.0, 0.4865], ["Ga", 0.1667, 0.3333, 0.4865], ["Ga", 0.3333, 0.6667, 0.4865], ["Ga", 0.3333, 0.1667, 0.4865], ["Ga", 0.5, 0.5, 0.4865], ["Ga", 0.6667, 0.8333, 0.4865], ["Ga", 0.5, 0.0, 0.4865], ["Ga", 0.6667, 0.3333, 0.4865], ["Ga", 0.8333, 0.6667, 0.4865], ["Ga", 0.8333, 0.1667, 0.4865], ["N", 0.1667, 0.6667, 0.4729], ["N", 0.3333, 1.0, 0.4729], ["N", 0.1667, 0.1667, 0.4729], ["N", 0.3333, 0.5, 0.4729], ["N", 0.5, 0.8333, 0.4729], ["N", 0.5, 0.3333, 0.4729], ["N", 0.6667, 0.6667, 0.4729], ["N", 0.8333, 1.0, 0.4729], ["N", 0.6667, 0.1667, 0.4729], ["N", 0.8333, 0.5, 0.4729], ["N", 0.0, 0.8333, 0.4729], ["N", 1.0, 0.3333, 0.4729], ["Ga", 0.1667, 0.6667, 0.4313], ["Ga", 0.3333, 1.0, 0.4313], ["Ga", 0.1667, 0.1667, 0.4313], ["Ga", 0.3333, 0.5, 0.4313], ["Ga", 0.5, 0.8333, 0.4313], ["Ga", 0.5, 0.3333, 0.4313], ["Ga", 0.6667, 0.6667, 0.4313], ["Ga", 0.8333, 1.0, 0.4313], ["Ga", 0.6667, 0.1667, 0.4313], ["Ga", 0.8333, 0.5, 0.4313], ["Ga", 0.0, 0.8333, 0.4313], ["Ga", 1.0, 0.3333, 0.4313], ["N", 0.0, 0.5, 0.4176], ["N", 0.1667, 0.8333, 0.4176], ["N", 0.0, 0.0, 0.4176], ["N", 0.1667, 0.3333, 0.4176], ["N", 0.3333, 0.6667, 0.4176], ["N", 0.3333, 0.1667, 0.4176], ["N", 0.5, 0.5, 0.4176], ["N", 0.6667, 0.8333, 0.4176], ["N", 0.5, 0.0, 0.4176], ["N", 0.6667, 0.3333, 0.4176], ["N", 0.8333, 0.6667, 0.4176], ["N", 0.8333, 0.1667, 0.4176], ["Ga", 0.0, 0.5, 0.376], ["Ga", 0.1667, 0.8333, 0.376], ["Ga", 0.0, 0.0, 0.376], ["Ga", 0.1667, 0.3333, 0.376], ["Ga", 0.3333, 0.6667, 0.376], ["Ga", 0.3333, 0.1667, 0.376], ["Ga", 0.5, 0.5, 0.376], ["Ga", 0.6667, 0.8333, 0.376], ["Ga", 0.5, 0.0, 0.376], ["Ga", 0.6667, 0.3333, 0.376], ["Ga", 0.8333, 0.6667, 0.376], ["Ga", 0.8333, 0.1667, 0.376], ["N", 0.1667, 0.6667, 0.3624], ["N", 0.3333, 1.0, 0.3624], ["N", 0.1667, 0.1667, 0.3624], ["N", 0.3333, 0.5, 0.3624], ["N", 0.5, 0.8333, 0.3624], ["N", 0.5, 0.3333, 0.3624], ["N", 0.6667, 0.6667, 0.3624], ["N", 0.8333, 1.0, 0.3624], ["N", 0.6667, 0.1667, 0.3624], ["N", 0.8333, 0.5, 0.3624], ["N", 0.0, 0.8333, 0.3624], ["N", 1.0, 0.3333, 0.3624], ["H", 0.3333, 1.0, 0.3407], ["H", 0.1667, 0.1667, 0.3407], ["H", 0.3333, 0.5, 0.3407], ["H", 0.5, 0.8333, 0.3407], ["H", 0.6667, 0.6667, 0.3407], ["H", 0.6667, 0.1667, 0.3407], ["H", 0.8333, 0.5, 0.3407], ["H", 0.0, 0.8333, 0.3407], ["H", 1.0, 0.3333, 0.3407], ["Ga", 0.9993, 0.4993, 0.9994], ["Ga", 0.1614, 0.8246, 0.9991], ["Ga", 0.9981, 0.9959, 0.9991], ["Ga", 0.1627, 0.3291, 0.0009], ["Ga", 0.3321, 0.6674, 0.0013], ["Ga", 0.3287, 0.1615, 0.0003], ["Ga", 0.4974, 0.4984, 0.001], ["Ga", 0.6666, 0.8302, 0.0019], ["Ga", 0.496, 0.9961, 0.0008], ["Ga", 0.6646, 0.3306, 0.0002], ["Ga", 0.8267, 0.66, 0.998], ["Ga", 0.8296, 0.1624, 0.9995], ["N", 0.1641, 0.6626, 0.0142], ["N", 0.328, 0.9939, 0.0134], ["N", 0.1651, 0.164, 0.0141], ["N", 0.3298, 0.4977, 0.0137], ["N", 0.4997, 0.8327, 0.0145], ["N", 0.4976, 0.3301, 0.0133], ["N", 0.665, 0.6626, 0.0143], ["N", 0.8322, 0.9984, 0.0139], ["N", 0.6637, 0.1636, 0.0131], ["N", 0.8309, 0.4969, 0.0132], ["N", 0.995, 0.8266, 0.0122], ["N", 0.9956, 0.3308, 0.0133], ["Ga", 0.166, 0.6662, 0.0553], ["Ga", 0.3323, 0.9989, 0.055], ["Ga", 0.1664, 0.1662, 0.0552], ["Ga", 0.3327, 0.4997, 0.0553], ["Ga", 0.5001, 0.8334, 0.0556], ["Ga", 0.4998, 0.3328, 0.0551], ["Ga", 0.6672, 0.6661, 0.0554], ["Ga", 0.8338, 0.0003, 0.0551], ["Ga", 0.6667, 0.1664, 0.055], ["Ga", 0.8333, 0.5002, 0.0548], ["Ga", 0.999, 0.8322, 0.0543], ["Ga", 0.9992, 0.3334, 0.0549], ["N", 0.0, 0.5, 0.0689], ["N", 0.1667, 0.8333, 0.0689], ["N", 0.0, 0.0, 0.0689], ["N", 0.1667, 0.3333, 0.0689], ["N", 0.3333, 0.6667, 0.0689], ["N", 0.3333, 0.1667, 0.0689], ["N", 0.5, 0.5, 0.0689], ["N", 0.6667, 0.8333, 0.0689], ["N", 0.5, 0.0, 0.0689], ["N", 0.6667, 0.3333, 0.0689], ["N", 0.8333, 0.6667, 0.0689], ["N", 0.8333, 0.1667, 0.0689], ["Ga", 0.0, 0.5, 0.1105], ["Ga", 0.1667, 0.8333, 0.1105], ["Ga", 0.0, 0.0, 0.1105], ["Ga", 0.1667, 0.3333, 0.1105], ["Ga", 0.3333, 0.6667, 0.1105], ["Ga", 0.3333, 0.1667, 0.1105], ["Ga", 0.5, 0.5, 0.1105], ["Ga", 0.6667, 0.8333, 0.1105], ["Ga", 0.5, 0.0, 0.1105], ["Ga", 0.6667, 0.3333, 0.1105], ["Ga", 0.8333, 0.6667, 0.1105], ["Ga", 0.8333, 0.1667, 0.1105], ["N", 0.1667, 0.6667, 0.1242], ["N", 0.3333, 1.0, 0.1242], ["N", 0.1667, 0.1667, 0.1242], ["N", 0.3333, 0.5, 0.1242], ["N", 0.5, 0.8333, 0.1242], ["N", 0.5, 0.3333, 0.1242], ["N", 0.6667, 0.6667, 0.1242], ["N", 0.8333, 1.0, 0.1242], ["N", 0.6667, 0.1667, 0.1242], ["N", 0.8333, 0.5, 0.1242], ["N", 0.0, 0.8333, 0.1242], ["N", 1.0, 0.3333, 0.1242], ["Ga", 0.1667, 0.6667, 0.1658], ["Ga", 0.3333, 1.0, 0.1658], ["Ga", 0.1667, 0.1667, 0.1658], ["Ga", 0.3333, 0.5, 0.1658], ["Ga", 0.5, 0.8333, 0.1658], ["Ga", 0.5, 0.3333, 0.1658], ["Ga", 0.6667, 0.6667, 0.1658], ["Ga", 0.8333, 1.0, 0.1658], ["Ga", 0.6667, 0.1667, 0.1658], ["Ga", 0.8333, 0.5, 0.1658], ["Ga", 0.0, 0.8333, 0.1658], ["Ga", 1.0, 0.3333, 0.1658], ["N", 0.0, 0.5, 0.1794], ["N", 0.1667, 0.8333, 0.1794], ["N", 0.0, 0.0, 0.1794], ["N", 0.1667, 0.3333, 0.1794], ["N", 0.3333, 0.6667, 0.1794], ["N", 0.3333, 0.1667, 0.1794], ["N", 0.5, 0.5, 0.1794], ["N", 0.6667, 0.8333, 0.1794], ["N", 0.5, 0.0, 0.1794], ["N", 0.6667, 0.3333, 0.1794], ["N", 0.8333, 0.6667, 0.1794], ["N", 0.8333, 0.1667, 0.1794], ["Ga", 0.0, 0.5, 0.2211], ["Ga", 0.1667, 0.8333, 0.2211], ["Ga", 0.0, 0.0, 0.2211], ["Ga", 0.1667, 0.3333, 0.2211], ["Ga", 0.3333, 0.6667, 0.2211], ["Ga", 0.3333, 0.1667, 0.2211], ["Ga", 0.5, 0.5, 0.2211], ["Ga", 0.6667, 0.8333, 0.2211], ["Ga", 0.5, 0.0, 0.2211], ["Ga", 0.6667, 0.3333, 0.2211], ["Ga", 0.8333, 0.6667, 0.2211], ["Ga", 0.8333, 0.1667, 0.2211], ["N", 0.1667, 0.6667, 0.2347], ["N", 0.3333, 1.0, 0.2347], ["N", 0.1667, 0.1667, 0.2347], ["N", 0.3333, 0.5, 0.2347], ["N", 0.5, 0.8333, 0.2347], ["N", 0.5, 0.3333, 0.2347], ["N", 0.6667, 0.6667, 0.2347], ["N", 0.8333, 1.0, 0.2347], ["N", 0.6667, 0.1667, 0.2347], ["N", 0.8333, 0.5, 0.2347], ["N", 0.0, 0.8333, 0.2347], ["N", 1.0, 0.3333, 0.2347], ["H", 0.3333, 1.0, 0.2564], ["H", 0.1667, 0.1667, 0.2564], ["H", 0.3333, 0.5, 0.2564], ["H", 0.5, 0.8333, 0.2564], ["H", 0.6667, 0.6667, 0.2564], ["H", 0.6667, 0.1667, 0.2564], ["H", 0.8333, 0.5, 0.2564], ["H", 0.0, 0.8333, 0.2564], ["H", 1.0, 0.3333, 0.2564], ["O", 0.8648, 0.4479, 0.8059], ["O", 0.8529, 0.8541, 0.6819], ["O", 0.9634, 0.8284, 0.7334], ["O", 0.4586, 0.5885, 0.7922], ["O", 0.1776, 0.5479, 0.9135], ["O", 0.0551, 0.0892, 0.744], ["In", 0.7661, 0.3107, 0.7705], ["O", 0.9946, 0.5239, 0.9605], ["O", 0.4674, 0.0314, 0.8491], ["O", 0.0073, 0.0204, 0.6363], ["Ga", 0.4346, 0.1417, 0.8735], ["O", 0.8307, 0.5327, 0.858], ["O", 0.6752, 0.8422, 0.7772], ["O", 0.6825, 0.3344, 0.6375], ["Ga", 0.6401, 0.7902, 0.7356], ["In", 0.673, 0.6727, 0.6606], ["In", 0.2559, 0.4265, 0.7792], ["O", 0.7621, 0.7988, 0.9094], ["In", 0.3418, 0.0102, 0.6645], ["O", 0.8453, 0.3333, 0.6855], ["O", 0.0414, 0.4439, 0.8598], ["O", 0.2438, 0.0676, 0.8803], ["Ga", 0.9468, 0.9734, 0.7138], ["O", 0.3398, 0.1847, 0.6379], ["O", 0.1361, 0.7748, 0.843], ["Ga", 0.0976, 0.1081, 0.8177], ["O", 0.4864, 0.6612, 0.9197], ["Ga", 0.4774, 0.4627, 0.8803], ["O", 0.8325, 0.158, 0.9596], ["O", 0.0027, 0.1537, 0.6897], ["O", 0.2723, 0.1325, 0.8184], ["O", 0.0051, 0.153, 0.9081], ["Ga", 0.6526, 0.664, 0.9399], ["O", 0.7852, 0.9626, 0.729], ["O", 0.7981, 0.16, 0.8009], ["O", 0.7245, 0.924, 0.8557], ["O", 0.8033, 0.3369, 0.9132], ["In", 0.9989, 0.326, 0.7116], ["O", 0.4876, 0.152, 0.9123], ["O", 0.214, 0.8303, 0.9061], ["O", 0.0024, 0.0103, 0.9611], ["Ga", 0.9949, 0.1572, 0.9469], ["In", 0.8047, 0.6562, 0.8885], ["O", 0.176, 0.5212, 0.6883], ["O", 0.3493, 0.3374, 0.6925], ["In", 0.6693, 0.144, 0.9321], ["O", 0.6235, 0.5066, 0.911], ["O", 0.7039, 0.5216, 0.6838], ["Ga", 0.1789, 0.5125, 0.6489], ["In", 0.8703, 0.0631, 0.7699], ["Ga", 0.4721, 0.766, 0.7798], ["O", 0.3399, 0.6792, 0.962], ["O", 0.5248, 0.1775, 0.6821], ["O", 0.531, 0.8516, 0.8181], ["O", 0.2986, 0.4335, 0.8653], ["In", 0.9837, 0.3518, 0.8188], ["In", 0.4928, 0.3267, 0.938], ["O", 0.8876, 0.25, 0.7489], ["O", 0.4901, 0.9948, 0.6364], ["O", 0.7842, 0.6212, 0.9591], ["O", 0.026, 0.5166, 0.6345], ["In", 0.64, 0.7335, 0.821], ["In", 0.6655, 0.059, 0.8356], ["Ga", 0.0697, 0.9219, 0.7655], ["Ga", 0.877, 0.4084, 0.8785], ["Ga", 0.1379, 0.8726, 0.8753], ["Ga", 0.1509, 0.6695, 0.772], ["O", 0.5055, 0.3255, 0.861], ["O", 0.3381, 0.6656, 0.6357], ["Ga", 0.5071, 0.8219, 0.9447], ["O", 0.5215, 0.5005, 0.6372], ["O", 0.6688, 0.8353, 0.6361], ["O", 0.1743, 0.0295, 0.6871], ["O", 0.9726, 0.9623, 0.7945], ["O", 0.1719, 0.3504, 0.6363], ["Ga", 0.1159, 0.6659, 0.9315], ["O", 0.4469, 0.7158, 0.7405], ["O", 0.9982, 0.6727, 0.6872], ["O", 0.4966, 0.9844, 0.9606], ["O", 0.0978, 0.6092, 0.736], ["O", 0.1704, 0.8128, 0.96], ["Ga", 0.6862, 0.1814, 0.6653], ["In", 0.186, 0.2285, 0.8822], ["In", 0.1762, 0.1945, 0.6616], ["O", 0.1484, 0.3238, 0.9613], ["O", 0.1435, 0.5241, 0.7937], ["O", 0.6455, 0.628, 0.7339], ["In", 0.8609, 0.4983, 0.6597], ["O", 0.6683, 0.326, 0.9597], ["In", 0.5578, 0.7865, 0.8834], ["O", 0.1789, 0.8658, 0.6361], ["O", 0.738, 0.4582, 0.7501], ["O", 0.5288, 0.6934, 0.6872], ["O", 0.6003, 0.6337, 0.8619], ["In", 0.9408, 0.6634, 0.8205], ["O", 0.3216, 0.8316, 0.6873], ["O", 0.6479, 0.8055, 0.9631], ["O", 0.0508, 0.7562, 0.7835], ["O", 0.8492, 0.6744, 0.6362], ["O", 0.7197, 0.5978, 0.8094], ["O", 0.3591, 0.7154, 0.8642], ["In", 0.3674, 0.5388, 0.71], ["In", 0.4908, 0.8344, 0.663], ["In", 0.833, 0.0209, 0.6593], ["O", 0.5696, 0.2567, 0.7938], ["In", 0.3174, 0.9863, 0.9373], ["O", 0.488, 0.4951, 0.9614], ["Ga", 0.1637, 0.6862, 0.7015], ["O", 0.7558, 0.261, 0.8531], ["O", 0.2079, 0.3861, 0.7351], ["In", 0.8914, 0.9748, 0.8833], ["In", 0.0167, 0.8465, 0.6603], ["O", 0.342, 0.156, 0.9612], ["O", 0.0922, 0.2575, 0.7999], ["In", 0.598, 0.5092, 0.7709], ["O", 0.9594, 0.8378, 0.8679], ["Ga", 0.3767, 0.1751, 0.7867], ["Ga", 0.8297, 0.4825, 0.9414], ["In", 0.2594, 0.2051, 0.729], ["In", 0.5178, 0.3459, 0.6644], ["O", 0.8156, 0.1714, 0.6359], ["Ga", 0.22, 0.5444, 0.8755], ["O", 0.3474, 0.349, 0.9117], ["O", 0.3266, 0.8035, 0.785], ["In", 0.3354, 0.8279, 0.8307], ["O", 0.391, 0.3332, 0.7659], ["O", 0.6638, 0.0146, 0.6806], ["O", 0.9419, 0.6058, 0.9115], ["O", 0.2659, 0.0506, 0.7582], ["In", 0.6691, 0.3769, 0.8314], ["O", 0.5878, 0.9433, 0.9131], ["In", 0.3045, 0.4934, 0.9389], ["In", 0.8322, 0.6207, 0.7209], ["O", 0.0295, 0.1241, 0.8521]]}, "definitions": "The barrier for holes is the channel's valence edge less the insulator's, and that for electrons is the insulator's conduction edge less the channel's. By our own rule, the glass's valence edge passes over one filled level for every 20 anions, which in oxides usually puts it 0.2 to 0.7 eV under the highest, and with nitrogen can put it further. Its conduction edge passes over up to as many empty levels that are spread over fewer than ten atoms.", "run_times": ["r²SCAN and HSE06 on the channel's crystal (4 atoms): 11 s on 16 vCPUs (Intel Xeon).", "melt, quench and vibrations of the glass with PET-MAD, 6 runs (120 atoms): 2,836 to 3,031 s each on 4 vCPUs (AMD EPYC).", "r²SCAN relaxation of the glass in the DFT code, 6 runs (120 atoms): 208 to 765 s each on 16 vCPUs (Intel Xeon).", "levels of the glass in the DFT code, once with HSE06 and twice with dielectric-dependent PBE0, 6 runs (120 atoms): 506 to 1,258 s each on 16 vCPUs (Intel Xeon).", "melt and quench of the insulator on the channel with PET-MAD, 10 runs (302 atoms): 1,080 to 1,969 s each on 16 vCPUs (AMD EPYC).", "r²SCAN relaxation of the stack in the DFT code, 10 runs (392 atoms): 511 to 1,556 s each on 16 vCPUs (Intel Xeon)."]}